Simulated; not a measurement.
{"formula": "ScMn2", "space_group": "Cmcm", "property": "magnetic ground state among collinear orders", "method": {"name": "r²SCAN", "program": "dft", "known_error": "On metals of V to Ni other than oxides and halides in our tests, it told rightly whether a magnet has a net moment or is an antiferromagnet in 82 of 96, made strong magnets' net moments 14% too large on average, and gave moments to 13 of 22 that have no magnetic order."}, "notes": ["The moments are spins alone, and a site's is that within a sphere whose radius is about 0.4 of its atom's shortest bond.", "A label such as Mn1 counts that element's sites, in the structure's order.", "The polarisation is averaged over about 0.1 eV.", "Moments that are too large can reverse the polarisation's sign, as they do in iron.", "In our tests r²SCAN made most magnetic metals' net moments too large, a few by over half. A weak moment can be several times too large, and even a large one may not be real.", "r²SCAN's large moments on Mn made several metals' volumes over 5% too large in our tests."], "caution": "Some of these results are doubtful; see the notes after them.", "values": {"magnetic_order": "ferrimagnetic", "kind_of_order_is_decided_in_this_method": true, "net_moment_μB_per_formula_unit": 0.06, "magnetisation_T": 0.013, "site_moments_μB": {"Sc": 0.04, "Mn1": -3.34, "Mn2": -3.37, "Mn3": 3.33}, "spin_polarisation_at_fermi_level_percent": 25, "list_of_orders": [{"order": "spins opposed in 8/9 of the Mn–Mn pairs at 2.59 Å, none at 2.74 Å and none at 4.40 Å", "energy_meV_per_magnetic_atom": -36}, {"order": "the ground state's order (spins opposed in 2/3 of the Mn–Mn pairs at 2.59 Å, 2/3 at 2.74 Å and 2/3 at 4.40 Å)", "energy_meV_per_magnetic_atom": -28}, {"order": "spins opposed in 2/3 of the Mn–Mn pairs at 2.59 Å, 2/3 at 2.74 Å and 1/3 at 4.40 Å", "energy_meV_per_magnetic_atom": -14.7}, {"order": "spins opposed in 2/3 of the Mn–Mn pairs at 2.59 Å, 1/3 at 2.74 Å and 1/3 at 4.40 Å", "energy_meV_per_magnetic_atom": -4.4}, {"order": "spins opposed in 2/3 of the Mn–Mn pairs at 2.59 Å, none at 2.74 Å and none at 4.40 Å", "energy_meV_per_magnetic_atom": 0}]}, "structure": {"cell": {"a": 5.269, "b": 8.97, "c": 8.496}, "sites": [["Sc", "8f", 0, 0.3296, 0.0634], ["Mn", "4a", 0, 0, 0], ["Mn", "4c", 0, 0.8121, 0.25], ["Mn", "8g", 0.2488, 0.5684, 0.25]], "relaxed_in": "r²SCAN", "starting_structure": "a calculated one from the Materials Project"}, "ground_state": {"method": "r²SCAN", "program": "dft", "energy_above_hull_meV_per_atom": 7}, "notes_on_the_results": {"notes": ["By their coarse meshes of k-points, the list's energies can be several meV off.", "The crystal's relaxation began in space group P6_3/mmc with 12 atoms in the primitive cell, and didn't keep that symmetry.", "The crystal lies 7 meV per atom above another structure of this formula, one built by analogy with a form of ScFe₂, in space group Fd-3m.", "Its opposed Mn moments are equal, as in an antiferromagnet, and it counts as ferrimagnetic only because no symmetry relates their sites. Spins are opposed in all of the Mn2–Mn3 pairs at 2.55 Å and in all of the Mn1–Mn3 pairs at 2.58 Å.", "This is the lowest state found from 25 collinear starts. The list's distances and energies, per Mn, are from rougher runs with fewer k-points, on the structure relaxed from parallel spins. With the two compared states relaxed and with the full k-points, this state lies 80 meV per Mn below the state that parallel spins led to. The order that is lowest in the list was relaxed too, and ended clearly higher. Some spins of a parallel start turned over by themselves, so there is no relaxed parallel state to compare with. The list leaves out further states, from +15.2 up.", "By our own fit to the orders' energies, the Mn–Mn pairs at 2.59 Å favour opposed spins, yet this order has 1/3 of them parallel. So a non-collinear order, which this search leaves out, may be lower.", "This order ends lower than in the list, after a relaxation that strains the crystal by up to 3.5% and shifts atoms by up to 0.16 Å."]}}